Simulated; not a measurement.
{"formula": "Cs2K3NpO6", "space_group": "C2/m", "property": "refractive index and optical absorption", "method": {"name": "r²SCAN by independent particles, moved to HSE06's gap, without excitons, local fields, phonons or spin–orbit coupling", "program": "dft", "known_error": "In our tests on 54 crystals with direct gaps over 1.2 eV, it missed the refractive index measured below the gap by 3% on average, while Abbe numbers were about a quarter too high, and absorption near the edge was often only half the measured."}, "notes": ["The onsets share the error of HSE06's gap. In our three tests on gaps that end in an empty f level, HSE06 without spin–orbit coupling lay 0 to 1.1 eV above the measured optical gap.", "Coordinates of k are in the reciprocal axes of the conventional cell.", "The remaining notes are on the crystal's structure and ground state.", "Where empty 5f levels set the gap, that in r²SCAN can be far narrower than a hybrid functional's, and we haven't tested it against measurement.", "With spin–orbit coupling a gap in r²SCAN is usually too narrow, so it needn't be nearer the real one than the gap without."], "caution": "Some of these results are doubtful; see the notes after them.", "values": {"refractive_index_at_long_wavelengths": 1.8, "electronic_permittivity": 3.23, "refractive_index_at_589_nm": 1.84, "refractive_index_at_589_nm_by_polarisation": {"at 25° from c": 1.83, "at 48° from a": 1.84, "along b": 1.84}, "birefringence_at_long_wavelengths": 0.01, "birefringence_at_589_nm": 0.013, "abbe_number": 24, "onset_of_direct_absorption_at_1_per_μm_eV": 4.3, "onset_above_band_gap_eV": 1.01, "onset_of_direct_absorption_at_10_per_μm_eV": 4.42, "direct_absorption_at_589_nm_per_μm": 0, "efficiency_of_an_ideal_solar_cell_0.5_μm_thick_by_direct_absorption_percent": 0.3}, "structure": {"cell": {"a": 7.01, "b": 12.246, "c": 6.375, "beta": 112.76}, "sites": [["Cs", "4g", 0, 0.1693, 0], ["K", "2c", 0, 0, 0.5], ["K", "4h", 0, 0.3495, 0.5], ["Np", "2b", 0, 0.5, 0], ["O", "4i", 0.326, 0, 0.189], ["O", "8j", 0.1847, 0.3832, 0.209]], "relaxed_in": "r²SCAN", "starting_structure": "a calculated one from the Alexandria database"}, "ground_state": {"method": "r²SCAN", "program": "dft", "energy_above_hull_meV_per_atom": 30, "magnetic_order": "none"}, "notes_on_the_results": {"notes": ["Every transition is moved up by 1.71 eV, which makes the least direct gap 3.29 eV, as in HSE06. That is also its band gap.", "The transition across r²SCAN's least direct gap, at the zone-boundary point k = (0.5, 0.5, −0.5), is forbidden or nearly so: its Kane energy 2|p|²/m is under 0.01 eV. No transition at that point up to 3.0 eV higher has a mean Kane energy of 1 eV.", "Direct absorption that is under 1 per μm, but can still matter in a thick piece, begins at the least direct gap of 3.29 eV.", "The polarisations' onsets lie close together: their spread, from where one reaches 1 per μm to where all do, is 0.04 eV.", "Up to 10 eV, the mean ε₂, smoothed by 0.1 eV, has 5 peaks, of which the lowest in energy and the most prominent are 5.5 at 4.7 eV, 4.4 at 6.9 eV, 4.7 at 7.3 eV and 5.0 at 8.4 eV.", "The shift exceeds the gap that it corrects, so the strength of the absorption near the edge is uncertain. With an empty 5f shell, the real absorption can begin far under HSE06's gap. UO₃'s begins about 1 eV under it (Wei et al., Chem. Sci. 16, 6744, 2025), and uranyl salts absorb from 2.5 eV (Skrodzki et al., Sci. Rep. 8, 11629, 2018), though our HSE06 gives UO₂F₂ a gap of 5.0 eV. If p, d or f levels of Np form a band edge, spin–orbit coupling mixes them, which can brighten a weak or forbidden transition, though not one that parity forbids. r²SCAN misplaces the f levels of Np, so the transitions from or to them are unreliable.", "Spin–orbit coupling, which is left out, narrows the least direct gap by 0.35 eV, and may move the onsets by as much. A solar cell's efficiency could be far from this one."]}, "run_times": {"this_property": ["HSE06 single point with band energies (12 atoms, 36 k-points, bands at 6 k-points): 87 s on 16 vCPUs (Intel Xeon).", "r²SCAN single point with independent-particle optics, 2 runs (12 atoms, 80 k-points): 25 s (1 k-point for the optics, 32 empty bands) and 9.0 min (61 empty bands, k·p interpolation between the k-points) on 4 vCPUs (Intel Xeon).", "Together these used 61 vCPU-minutes."]}}